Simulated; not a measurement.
{"formula": "C15H6BrNO3", "space_group": "P-1", "property": "relaxed structure and formation energy", "method": {"name": "r²SCAN+rVV10", "program": "dft", "known_error": "On molecular and organic crystals with hydrogen in our tests, none with a Hubbard U, it put 14 formation energies 0.1 eV per atom below their measured enthalpies, and made volumes 5% too small, on average. Its competing phases and elements may have used any of our builds. Put on one zero, their energies agreed within 0.13 meV per atom in nine of ten, but about one magnetic run in fifty ended in another state."}, "notes": ["The hull is built from a list of measured and predicted phases of these elements, in the same method. Most of those were relaxed by a learned potential and then loosely by DFT, which in a few left the potential's cell as it was.", "The formation energy leaves out zero-point energy, which matters with so much hydrogen.", "The cohesive energy is relative to free atoms, and not to free molecules.", "An organic compound can lie far above the hull and still keep, since its bonds change only over high barriers.", "The groups are judged by their atoms' distances, and leave out bonds to metals.", "A label such as C1 counts that element's sites, in the structure's order.", "The formation energy is relative to graphite, H₂ molecules, O₂ molecules, N₂ molecules and solid Br₂.", "Our list of phases has no other structure of this formula, so none was compared."], "caution": "Some of these results are doubtful; see the notes after them.", "values": {"formation_energy_eV_per_atom": -0.113, "energy_above_hull_meV_per_atom": 308, "cohesive_energy_eV_per_atom": 5.67, "band_gap_eV": 1.57, "gap_is_direct": false, "least_direct_gap_eV": 1.98, "density_g_per_cm3": 1.87, "volume_Å3_per_atom": 11.21, "magnetic_order": "none", "covalent_groups_of_non_metals_per_formula_unit": {"C15H6BrNO3": 1}, "dimensions_of_bonding": 0, "is_polar": false, "nearest_neighbours_Å": {"H–O": 1.0, "C–H": 1.08, "C–N": 1.16, "C–O": 1.22, "C–C": 1.37, "C–Br": 1.88}, "neighbours": {"C1": "2 C at 1.37 and 1.41 Å (121° apart) and 1 Br at 1.88 Å", "C2, C3, C6, C7 and C14": "3 C at 1.39 to 1.48 Å", "C4, C5, C9, C11 and C12": "1 H at 1.08 to 1.09 Å and 2 C at 1.37 to 1.41 Å (C–C–C 120°)", "C8, C10 and C13": "1 O at 1.22 to 1.32 Å and 2 C at 1.41 to 1.48 Å", "C15": "1 N at 1.16 Å and 1 C at 1.42 Å (N–C–C 172°)", "H1, H2, H3, H4 and H5": "1 C at 1.08 to 1.09 Å", "H6": "1 O at 1.00 Å, facing 1 O at 1.61 Å (O–H···O 148°)", "O1": "1 H at 1.00 Å and 1 C at 1.32 Å", "O2 and O3": "1 C at 1.22 to 1.24 Å", "N": "1 C at 1.16 Å", "Br": "1 C at 1.88 Å"}, "lowest_mixture_of_other_formulas": [{"formula": "C", "share_of_atoms": 0.538}, {"formula": "NH4Br", "space_group": "P-43m", "share_of_atoms": 0.231, "formation_energy_eV_per_atom": -0.6, "structure_is_from": "the Materials Project"}, {"formula": "CO2", "space_group": "Pa-3", "share_of_atoms": 0.115, "formation_energy_eV_per_atom": -1.384, "structure_is_from": "the Materials Project"}, {"formula": "H2O", "space_group": "R-3", "share_of_atoms": 0.115, "formation_energy_eV_per_atom": -1.067, "structure_is_from": "the Materials Project"}], "energy_above_that_mixture_meV_per_atom": 308}, "structure": {"cell": {"a": 5.694, "b": 8.803, "c": 12.822, "alpha": 69.47, "beta": 77.56, "gamma": 78.84}, "sites": [["C", "2i", 0.0351, 0.2481, 0.3324], ["C", "2i", 0.0578, 0.268, 0.1372], ["C", "2i", 0.0824, 0.2895, 0.9337], ["C", "2i", 0.0952, 0.7716, 0.2317], ["C", "2i", 0.1053, 0.3127, 0.7394], ["C", "2i", 0.1165, 0.7981, 0.0364], ["C", "2i", 0.1338, 0.8263, 0.8311], ["C", "2i", 0.1456, 0.3066, 0.219], ["C", "2i", 0.1498, 0.8469, 0.6357], ["C", "2i", 0.1694, 0.3296, 0.0192], ["C", "2i", 0.1941, 0.3439, 0.8214], ["C", "2i", 0.2052, 0.8278, 0.1197], ["C", "2i", 0.2335, 0.8591, 0.9178], ["C", "2i", 0.2351, 0.8856, 0.7172], ["C", "2i", 0.4218, 0.9882, 0.6767], ["H", "2i", 0.1656, 0.7949, 0.296], ["H", "2i", 0.1928, 0.3549, 0.6524], ["H", "2i", 0.231, 0.8911, 0.5477], ["H", "2i", 0.3482, 0.4109, 0.8], ["H", "2i", 0.3588, 0.8956, 0.0961], ["H", "2i", 0.3737, 0.4277, 0.1087], ["O", "2i", 0.3254, 0.3945, 0.1929], ["O", "2i", 0.3322, 0.4186, 0.9911], ["O", "2i", 0.4097, 0.9334, 0.8905], ["N", "2i", 0.4319, 0.9249, 0.3685], ["Br", "2i", 0.1528, 0.2968, 0.4418]], "relaxed_in": "r²SCAN+rVV10", "before_relaxation": {"source": "a measured one from the Crystallography Open Database", "space_group": "P-1", "cell": {"a": 5.835, "b": 8.91, "c": 12.876, "alpha": 69.9, "beta": 78.32, "gamma": 80.93}, "sites": [["C", "2i", 0.0385, 0.2519, 0.3317], ["C", "2i", 0.0583, 0.2713, 0.1375], ["C", "2i", 0.0805, 0.2905, 0.9338], ["C", "2i", 0.0916, 0.7781, 0.2296], ["C", "2i", 0.105, 0.3077, 0.7415], ["C", "2i", 0.1152, 0.7986, 0.0362], ["C", "2i", 0.1336, 0.8222, 0.8307], ["C", "2i", 0.1452, 0.309, 0.2195], ["C", "2i", 0.1453, 0.8415, 0.6368], ["C", "2i", 0.1679, 0.3324, 0.0194], ["C", "2i", 0.1913, 0.3417, 0.8228], ["C", "2i", 0.2011, 0.8309, 0.1195], ["C", "2i", 0.233, 0.8558, 0.9183], ["C", "2i", 0.2336, 0.8793, 0.7182], ["C", "2i", 0.4241, 0.9824, 0.6769], ["H", "2i", 0.1505, 0.8002, 0.2859], ["H", "2i", 0.1801, 0.343, 0.6657], ["H", "2i", 0.2133, 0.8808, 0.5601], ["H", "2i", 0.3256, 0.3997, 0.8029], ["H", "2i", 0.3349, 0.8892, 0.1004], ["H", "2i", 0.367, 0.423, 0.12], ["O", "2i", 0.3275, 0.3967, 0.1956], ["O", "2i", 0.3279, 0.4208, 0.9915], ["O", "2i", 0.4079, 0.9272, 0.8923], ["N", "2i", 0.4302, 0.9354, 0.3657], ["Br", "2i", 0.1556, 0.3014, 0.4411]]}}, "measured": ["Measured at 193 K: a = 5.835 Å, b = 8.910 Å, c = 12.876 Å, α = 69.90°, β = 78.32° and γ = 80.93° (Jones et al., Organic & Biomolecular Chemistry, 2008; COD 7151011). The relaxed volume is 4.9% smaller. In the measured cell, the relaxed fractional coordinates put every atom but H within 0.09 Å of its measured place, and every H within 0.18 Å. A measured place of H is often rough, above all where it was found with X-rays, which hardly see H and put it too near the atom that it is bonded to."], "notes_on_the_results": {"notes": ["DFT reaches this structure both by itself and after a learned potential has taken the relaxation's first steps. No distortion of lower symmetry was looked for, except any that an order of spins or orbitals brings, so the crystal may be unstable against one.", "The strongest bonds, judged by their lengths, form separate C₁₅H₆O₃NBr groups, and the shortest contact between those is H–O at 2.24 Å. Between atoms other than H it is O–O at 2.69 Å.", "No moments survive from a start with parallel spins.", "The band gap is indirect, from Γ to the zone-boundary point k = (0.5, 0.5, 0). The least direct gap lies at a point near k = (0.1, 0.18, 0.17). Here k is in the reciprocal axes of the conventional cell.", "In our tests on crystals of molecules, so narrow a gap in r²SCAN+rVV10 was typically 25 to 40% narrower than HSE06's, which may itself be too narrow."]}, "run_times": {"relaxation_and_ground_state": ["The learned potential PET-MAD, first guess at the structure, which DFT may not use (52 atoms): 31 s on 4 vCPUs (Intel Xeon).", "r²SCAN+rVV10 single point, 2 runs (52 atoms, spin-polarised): 11 s (16 k-points) and 18 s (24 k-points) on 16 vCPUs (AMD EPYC).", "r²SCAN+rVV10 relaxation, 5 runs (52 atoms): from 11 s (24 k-points, 2 steps) to 30 s (16 k-points, 14 steps) on 16 vCPUs, summing to 1.7 min.", "r²SCAN+rVV10 single point with band energies, 3 runs (52 atoms, 24 k-points): from 13 s (bands at 15 k-points) to 27 s (bands at 81 k-points) on 16 vCPUs, summing to 63 s.", "Together these used 54 vCPU-minutes."]}}